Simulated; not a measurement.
{"formula": "AgHfO(PO4)", "space_group": "C2/c", "property": "spin–orbit splittings at the band edges", "method": {"name": "r²SCAN with spin–orbit coupling", "program": "dft", "known_error": "In our tests on 11 semiconductors with no atom heavier than tellurium, r²SCAN's split-off energies were typically 5% under the measured ones (in Carrier and Wei, arXiv:cond-mat/0403409), while its gaps are usually too narrow, and its spin splittings have had only one test against measurement (Sakano et al., arXiv:1205.3005)."}, "notes": ["The bands, and so the gap, were made self-consistent with spin–orbit coupling, with no atom moved.", "The crystal has an inversion, which with time reversal keeps every level twofold, so no band's spins are split.", "The remaining notes are on the crystal's structure and ground state.", "r²SCAN puts Cu's and Ag's filled d levels too high, so such a compound's gap is typically 0.8 to 1.5 eV too narrow, and can close."], "structure": {"cell": {"a": 7.111, "b": 8.708, "c": 7.606, "beta": 117.04}, "sites": [["Ag", "4e", 0, 0.3264, 0.25], ["Hf", "4a", 0, 0, 0], ["P", "4e", 0, 0.6758, 0.25], ["O", "4e", 0, 0.0743, 0.25], ["O", "8f", 0.0737, 0.2227, 0.6275], ["O", "8f", 0.1805, 0.431, 0.887]], "relaxed_in": "r²SCAN", "starting_structure": "a calculated one from the Alexandria database"}, "values": {"r²SCAN_gap_without_the_coupling_eV": 3.37, "r²SCAN_gap_with_the_coupling_eV": 3.31, "valence_top_at": "Γ", "conduction_bottom_at": "Γ", "valence_spin_splitting_meV": 0, "valence_spin_splitting_coefficient_α_eV_Å": 0, "conduction_spin_splitting_meV": 0, "conduction_spin_splitting_coefficient_α_eV_Å": 0}, "ground_state": {"method": "r²SCAN", "program": "dft", "energy_above_hull_meV_per_atom": 41, "magnetic_order": "none"}, "notes_on_the_results": {"notes": ["Without the coupling, neither edge is a threefold level that lies clear of the other bands, so no split-off energy is given."]}, "run_times": {"this_property": ["r²SCAN+SOC single point with band energies (16 atoms, 45 k-points, with a search for the band edges over many further k-points): 19 s on 16 vCPUs (AMD EPYC)."]}}